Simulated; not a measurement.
{"formula": "BaPd2As2", "space_group": "I4/mmm", "property": "sound speeds, the Debye temperature, and rough estimates of the thermal conductivity", "method": {"name": "Christoffel's equation for sound, starting from the crystal as relaxed in vdW-DF-cx", "program": "VASP 6.6.1", "run_in": "vdW-DF-cx", "by_quantity": ["Debye temperature, longitudinal speed of sound, transverse speed of sound: vdW-DF-cx, from the elastic constants"], "in_general": "The elastic constants, from strained cells in the ground state's own method, give the speeds and the Debye temperature. Cahill's model gives the conductivity of a glass, and Slack's formula a rough one for the crystal, with no scattering calculated and the anharmonicity guessed from Poisson's ratio. In our test on 51 measured crystals, with r²SCAN's elastic constants, Slack's was typically off by a factor of 2.6, either way. The ground state's own program gives the stresses. Our own scripts fit the elastic constants to them, and apply the published formulas."}, "caution": "Some of these results are doubtful; see the notes after them.", "values": {"longitudinal_sound_speed_of_a_polycrystal_in_km/s": 4.03, "shear_sound_speed_of_a_polycrystal_in_km/s": 2.14, "Debye_mean_of_the_sound_speeds_in_km/s": 2.38, "highest_sound_speed_in_any_direction_in_km/s": 4.3, "lowest_sound_speed_in_any_direction_in_km/s": 1.8, "acoustic_impedance_of_a_polycrystal_in_MRayl": 32.4, "Debye_temperature_from_the_elastic_constants_in_K": 258, "least_lattice_thermal_conductivity_at_300_K_by_Cahill's_model_in_W/(m_K)": 0.58, "lattice_thermal_conductivity_at_300_K_by_Slack's_formula_in_W/(m_K)": null}, "structure": {"cell": {"a": 4.469, "c": 10.343}, "sites": [["Ba", "2a", 0, 0, 0], ["Pd", "4d", 0, 0.5, 0.25], ["As", "4e", 0, 0, 0.3709]], "relaxed_in": "vdW-DF-cx", "starting_structure": "a calculated one from the Materials Project"}, "notes_on_the_results": {"notes": ["Sound, from the elastic constants by VASP's vdW-DF-cx: in a polycrystal 4.03 km/s lengthwise and 2.14 in shear, from a bulk modulus of 81.5 GPa, a shear modulus of 36.9 GPa and a density of 8.04 g/cm³. Its acoustic impedance is 32.4 MRayl.", "The three waves' speeds in km/s are 4.30, 2.30 and 1.86 along a; 3.62, 2.30 and 2.30 along c. Over all directions they range from 1.80 to 4.30.", "Debye temperature: 258 K, from a mean speed of 2.38 km/s, which is over the single crystal's directions and weights the slowest waves most.", "Cahill's model gives 0.58 W/(m K) at 300 K for the conductivity that its lattice would have as a glass, which is roughly the least that it could have.", "In vdW-DF-cx it is a metal, whose electrons carry and scatter heat, so Slack's estimate is left out.", "A strain moves atoms by up to 0.14 Å, so a constant may depend on the strain's size."]}, "run_times": {"this_calculation": ["The learned potential PET-OMat, finite-difference Hessian to precondition DFT's relaxation, 5 runs (5 atoms): 8 to 15 s each on 4 vCPUs, summing to 49 s.", "VASP, vdW-DF-cx relaxation in a fixed cell for the elastic constants, 5 runs (5 atoms, 15×15×15 k-mesh): from 4.0 min (2 steps) to 2.1 h (10 steps) on 16 vCPUs, summing to 3.9 h.", "VASP, vdW-DF-cx single point for the elastic constants (5 atoms, 15×15×15 k-mesh): 1.7 min on 16 vCPUs (AMD EPYC).", "Together these used 62 vCPU-hours."]}}